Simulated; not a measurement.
{"formula": "Mg30NiCrO32", "space_group": "P4/mmm", "property": "relaxed structure and formation energy", "method": {"name": "r²SCAN+U (U = 2.4 eV on Ni and 1 eV on Cr)", "program": "dft", "known_error": "On oxides and halides with a U in our tests, it missed measured formation enthalpies by 0.03 eV per atom and volumes by 1% on average. Its competing phases and elements may have used any of our builds. Put on one zero, their energies agreed within 0.13 meV per atom in nine of ten, but about one magnetic run in fifty ended in another state."}, "notes": ["A learned potential took the relaxation's first steps, and DFT finished it. No distortion of lower symmetry was looked for, except any that an order of spins or orbitals brings, so the crystal may be unstable against one.", "The hull is built from a list of measured and predicted phases of these elements, in the same method. Most of those were relaxed by a learned potential and then loosely by DFT, which in a few left the potential's cell as it was.", "The energies of the metals with a U, and of O₂, F₂ and Cl₂, each have a shift that is fitted to measured formation enthalpies.", "A label such as Mg1 counts that element's sites, in the structure's order.", "The formation energy is relative to hcp Mg, Ni's fitted energy, Cr's fitted energy and O₂'s fitted energy.", "In our tests on oxides, the gap in r²SCAN with a U missed measured ones by 0.5 eV on average, and was about as often too wide as too narrow.", "r²SCAN+U can choose the wrong magnetic order, or give one to a crystal that really has none."], "caution": "Some of these results are doubtful; see the notes after them.", "structure": {"cell": {"a": 8.396, "c": 8.473}, "sites": [["Mg", "1a", 0, 0, 0], ["Mg", "1c", 0.5, 0.5, 0], ["Mg", "2e", 0, 0.5, 0.5], ["Mg", "2f", 0, 0.5, 0], ["Mg", "4j", 0.2498, 0.2498, 0], ["Mg", "4k", 0.249, 0.249, 0.5], ["Mg", "8s", 0.2497, 0, 0.2504], ["Mg", "8t", 0.2507, 0.5, 0.248], ["Ni", "1b", 0, 0, 0.5], ["Cr", "1d", 0.5, 0.5, 0.5], ["O", "2g", 0, 0, 0.2493], ["O", "2h", 0.5, 0.5, 0.2346], ["O", "4i", 0, 0.5, 0.2511], ["O", "4l", 0.2494, 0, 0], ["O", "4m", 0.2513, 0, 0.5], ["O", "4n", 0.2471, 0.5, 0], ["O", "4o", 0.2498, 0.5, 0.5], ["O", "8r", 0.2499, 0.2499, 0.2507]], "relaxed_in": "r²SCAN+U (U = 2.4 eV on Ni and 1 eV on Cr)", "before_relaxation": {"source": "a calculated one from the Materials Project", "space_group": "P4/mmm", "cell": {"a": 8.508, "c": 8.562}, "sites": [["Mg", "1a", 0, 0, 0], ["Mg", "1c", 0.5, 0.5, 0], ["Mg", "2e", 0, 0.5, 0.5], ["Mg", "2f", 0, 0.5, 0], ["Mg", "4j", 0.2496, 0.2496, 0], ["Mg", "4k", 0.2487, 0.2487, 0.5], ["Mg", "8s", 0.2496, 0, 0.2507], ["Mg", "8t", 0.2502, 0.5, 0.2483], ["Ni", "1b", 0, 0, 0.5], ["Cr", "1d", 0.5, 0.5, 0.5], ["O", "2g", 0, 0, 0.2498], ["O", "2h", 0.5, 0.5, 0.2357], ["O", "4i", 0, 0.5, 0.251], ["O", "4l", 0.2492, 0, 0], ["O", "4m", 0.251, 0, 0.5], ["O", "4n", 0.247, 0.5, 0], ["O", "4o", 0.2487, 0.5, 0.5], ["O", "8r", 0.2499, 0.2499, 0.2508]]}}, "values": {"formation_energy_eV_per_atom": -2.941, "energy_above_hull_meV_per_atom": 31, "band_gap_eV": 0.83, "density_g_per_cm3": 3.76, "volume_Å3_per_atom": 9.33, "magnetic_order": "ferromagnetic", "kind_of_order_is_decided_in_this_method": false, "net_moment_μB_per_formula_unit": 6.0, "dimensions_of_bonding": 3, "is_polar": false, "nearest_neighbours_Å": {"Mg–O": 1.99, "Cr–O": 2.1, "Ni–O": 2.11}, "neighbours": {"Mg1, Mg2, Mg3 and Mg4": "6 O at 1.99 to 2.13 Å [MgO₆ octahedron]", "Mg5, Mg6, Mg7 and Mg8": "6 O at 2.09 to 2.14 Å [MgO₆ octahedron]", "Ni": "6 O (4 at 2.11 and 2 at 2.12 Å) [NiO₆ octahedron]", "Cr": "6 O (4 at 2.10 and 2 at 2.25 Å) [CrO₆ octahedron]", "O1 and O5": "5 Mg at 2.09 to 2.11 Å and 1 Ni at 2.11 to 2.12 Å", "O2": "5 Mg (1 at 1.99 and 4 at 2.10 Å) and 1 Cr at 2.25 Å", "O3, O4, O6 and O8": "6 Mg at 2.07 to 2.13 Å", "O7": "5 Mg (1 at 2.10, 2 at 2.11 and 2 at 2.14 Å) and 1 Cr at 2.10 Å"}, "shortest_distances_of_other_pairs_Å": {"Mg–Ni": 2.96, "Mg–Mg": 2.96, "Mg–Cr": 2.98}, "lowest_mixture_of_other_formulas": [{"formula": "MgO", "space_group": "Fm-3m", "share_of_atoms": 0.875, "formation_energy_eV_per_atom": -3.047, "structure_is_from": "the Materials Project"}, {"formula": "Mg3NiO4", "space_group": "Pm-3m", "share_of_atoms": 0.062, "formation_energy_eV_per_atom": -2.607, "structure_is_from": "the Materials Project"}, {"formula": "MgCr2O4", "space_group": "Fd-3m", "share_of_atoms": 0.055, "formation_energy_eV_per_atom": -2.621, "structure_is_from": "the Materials Project"}, {"formula": "Ni", "share_of_atoms": 0.008}], "energy_above_that_mixture_meV_per_atom": 31}, "notes_on_the_results": {"notes": ["The lowest orders that were compared lie within 1 meV per magnetic atom of each other, so in this method the crystal would order only below about 10 K, if at all, unless other pairs of spins couple more strongly.", "Through its 6 O, each Mg shares edges with 10 to 12 Mg, 0 to 1 Ni and 0 to 1 Cr, and corners with 2 to 6 Mg (Mg–O–Mg 174 to 180°), 0 to 2 Ni and 0 to 2 Cr. Through its 6 O, Ni shares edges with 12 Mg, and corners with 6 Mg. Through its 6 O, Cr shares edges with 12 Mg, and corners with 6 Mg.", "No other structure of this formula was found to lie lower.", "The lowest calculated mixture of competing phases rests on the fitted energy of Ni, with which that metal's compounds are usually off by 0.1 eV for each of its atoms, and seldom by over 0.3. Alloys and other metal-rich compounds of Ni are left out in r²SCAN+U, and one of them might lower the mixture.", "The magnetic order is undecided, since the lowest states are too close to rank with confidence.", "Occupations of the d shells' natural orbitals, out of 1 for each spin, with U = 1 eV on Cr and 2.4 eV on Ni: Ni, majority 1.00 × 5 and minority 1.00 × 3, 0.15 × 2; Cr, majority 1.00 × 3, 0.98, 0.23 and minority 0.16, 0.12, 0.07, 0.06 × 2.", "The electrons with a U may settle in several states, and this is the lowest that a search found in this cell.", "Whether the band gap is direct is left open, since the calculated cell is nearly 32 copies of a smaller one, whose bands it folds together."]}, "run_times": {"relaxation_and_ground_state": ["The learned potential PET-OMat, first guess at the structure, which DFT may not use (64 atoms): 9 s on 4 vCPUs (Intel Xeon).", "r²SCAN+U single point, 13 runs (spin-polarised): from 21 s (64 atoms, 3×3×3 k-mesh, light settings) to 5.9 min (64 atoms, 128 k-points) on 4 vCPUs, summing to 21 min.", "r²SCAN+U single point, 2 runs (spin-polarised, light settings): 15 s (64 atoms, 3×3×3 k-mesh) and 29 s (128 atoms, 18 k-points) on 16 vCPUs (AMD EPYC).", "r²SCAN+U single point, 2 runs (128 atoms, 64 k-points, spin-polarised): 7 to 9 s each on one H100 GPU.", "r²SCAN+U search for the lowest filling of the orbitals (64 atoms, 4 k-points, spin-polarised, light settings): 24 s on one H100 GPU.", "r²SCAN+U search for the lowest filling of the orbitals (64 atoms, 4 k-points, spin-polarised, light settings): 44 s on 4 vCPUs (Intel Xeon 6975P-C).", "r²SCAN+U relaxation (64 atoms, 36 k-points, spin-polarised, 6 steps): 2.7 min on 4 vCPUs (Intel Xeon 6975P-C).", "r²SCAN+U single point with band energies, 2 runs (64 atoms, 128 k-points, spin-polarised): 88 s (bands at 34 k-points) and 90 s (bands at 46 k-points) on 16 vCPUs (AMD EPYC).", "Together these used 2.7 vCPU-hours and 41 s of an H100."]}}